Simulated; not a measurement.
{"formula": "MnAu2Zn5", "space_group": "I4/mmm", "property": "Mössbauer parameters", "of": {"nucleus": "197Au"}, "method": {"name": "r²SCAN", "program": "dft", "known_error": "Those of linear gold(I) were 11 to 38% too small, and those of square-planar gold(III) up to 1.9 mm/s off, most of all where the measured one is near zero. These runs use the DFT code's usual PAW data, as the ground state did."}, "notes": ["The hyperfine field rests on the calculated magnetic order, leaves out its orbital and dipolar parts, which can be as large, and isn't given as a value. It has hardly been tested at this nucleus, and may be several times off.", "Spin–orbit coupling is left out, which can move the gradients at and beside Au. In our tests it moved some heavy elements' by next to nothing, and Bi's in Bi₂Se₃ by over half.", "The gradients are those of the magnetic state, whose order, uneven filling of the orbitals or slight distortion can give a site a gradient or an asymmetry that the structure's symmetry forbids.", "The remaining notes are on the crystal's structure and ground state.", "r²SCAN can give a metal moments that are too large, or that the real one lacks, and can choose the wrong order."], "values": {"sites": {"Au": {"isomer_shift_mm_per_s": null, "quadrupole_splitting_mm_per_s": 0.69, "Vzz_1e21_V_per_m2": 6.48, "asymmetry": 0, "Vzz_axis": "along c", "contact_hyperfine_field_T": null}}}, "structure": {"cell": {"a": 3.97, "c": 15.142}, "sites": [["Mn", "2a", 0, 0, 0], ["Au", "4e", 0, 0, 0.234], ["Zn", "2b", 0, 0, 0.5], ["Zn", "8g", 0, 0.5, 0.1187]], "relaxed_in": "r²SCAN", "starting_structure": "a calculated one from the Alexandria database"}, "ground_state": {"method": "r²SCAN", "program": "dft", "energy_above_hull_meV_per_atom": 66, "magnetic_order": "antiferromagnetic"}, "notes_on_the_results": {"notes": ["The parameters are for atoms at rest. Velocities are for the γ ray of 77.3 keV. The splitting has the sign of eQVzz, for the ground level's tabulated quadrupole moment Q of +547 mb (Stone, IAEA, INDC(NDS)-0833, 2021).", "At Au the isomer shift comes out as +1.63 mm/s.", "At Au the calculation gives a contact hyperfine field of size 54.2 T.", "By Löwdin's projections in the DFT code, Au's d orbitals hold 9.77 electrons, and dxy + dx²−y² − (dxz + dyz)/2 − dz² is −0.01, with z along the axis of Vzz. These counts move charge from anions to cations, so they compare only between sites with like neighbours, and to about 0.03 electron. A positive imbalance makes Vzz more positive, but uneven p orbitals, which aren't counted, often outweigh it.", "The isomer shift is against a source in Pt, from the density at the nucleus by a straight line that is fitted to the measured shifts of 12 sites. It misses those by nearly a fifth of their range, so the shift isn't given as a value."]}, "run_times": {"this_property": ["r²SCAN single point with electric field gradients (16 atoms, 768 k-points, spin-polarised): 31 s on 16 vCPUs (AMD EPYC).", "r²SCAN single point with electric field gradients on a coarser k-mesh as a check (16 atoms, 392 k-points, spin-polarised): 92 s on 4 vCPUs (Intel Xeon).", "r²SCAN single point (16 atoms, 392 k-points, spin-polarised): 27 s on 16 vCPUs (AMD EPYC).", "Together these used 22 vCPU-minutes."]}}